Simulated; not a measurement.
{"formula": "CsVO3", "space_group": "Pbcm", "property": "the gap and the moments in a hybrid functional", "method": {"name": "a hybrid functional, starting from the crystal as relaxed in r²SCAN", "program": "dft", "settings": {"hybrid": "r2SCAN0"}, "run_in": "r²SCAN0", "as_run": ["The DFT code calculated the crystal as relaxed in r²SCAN, with no atom moved, in r²SCAN0, which has 25% exact exchange at every range, with the rest of exchange and correlation from r²SCAN."], "in_general": "Bands and any moments are made self-consistent in the hybrid from the ground state's magnetic order, with atoms held and without spin–orbit coupling. The less a crystal screens, the more exact exchange it needs. In our tests against 125 nonmagnetic solids' measured gaps, HSE06 was mostly nearer where PBE0 gave under 5 eV, which averaged 0.5 too wide. PBE0 was nearer above. Beyond 6.5 eV both fell short. The DFT code gives the levels and the moments, and our own scripts find the band edges among them."}, "notes": ["The DFT code calculated the crystal as relaxed in r²SCAN, with no atom moved, in r²SCAN0, which has 25% exact exchange at every range, with the rest of exchange and correlation from r²SCAN."], "structure": {"cell": {"a": 5.458, "b": 12.305, "c": 5.783}, "sites": [["Cs", "4d", 0.0859, 0.0977, 0.25], ["V", "4d", 0.4494, 0.8279, 0.25], ["O", "4c", 0.4588, 0.25, 0], ["O", "4d", 0.1514, 0.8471, 0.25], ["O", "4d", 0.4102, 0.4451, 0.25]], "relaxed_in": "r²SCAN", "starting_structure": "a measured one from the Crystallography Open Database"}, "values": {"band_gap_by_r²SCAN0_in_eV": 5.75}, "notes_on_the_results": {"notes": ["Band gap (r²SCAN0): 5.75 eV, indirect, from a point near k = (0.5, 0, 0.36) to the zone-boundary point k = (0.5, 0, 0). The least direct gap is 5.78 eV, at the zone-boundary point k = (0.5, 0, 0). r²SCAN's own gap is 3.49 eV, and its least direct gap is 3.50 eV. Here k is in the reciprocal axes of the conventional cell."]}, "run_times": {"this_calculation": ["r²SCAN0 single point with band energies (20 atoms, 18 k-points, bands at 7 k-points): 58 s on 16 vCPUs (Intel Xeon)."]}}